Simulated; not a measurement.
{"material": "amorphous Ti₈₉Nb₁₁ oxide", "nominal_atomic_percent": {"Nb": 3.6, "O": 67.27, "Ti": 29.13}, "how_its_cells_were_made": "The learned potential PET-MAD-S 1.6 cooled 6 melts of about 100 atoms (starting temperature 2700 to 3100 K) at 60 to 68 K/ps, with its pressure corrected to DFT's, to 45% of their starting temperature, and then to 300 K in a few ps. VASP, in r²SCAN+rVV10 without spin, then relaxed each glass's atoms and volume at 0 K. Springs kept the hot anions from pairing. So fast a quench leaves more disorder than a real glass has, and the composition may really crystallise or unmix.", "cell": "Number 1 of 6. One cell's values scatter about the glass's.", "atoms_in_the_cell": {"Nb": 4, "O": 68, "Ti": 29}, "structure": {"method": "A learned potential's quench, last relaxed in r²SCAN+rVV10 by our DFT code.", "cubic_cell_side_angstrom": 10.594, "positions_angstrom": {"Nb": [[5.86, 5.95, 5.54], [6.63, 6.11, 9.99], [0.47, 3.48, 7.65], [1.49, 8.24, 1.28]], "O": [[10.4, 4.89, 5.66], [7.25, 4.27, 10.53], [9.34, 6.72, 3.75], [7.47, 5.12, 6.17], [1.24, 7.28, 5.35], [6.48, 0.74, 9.05], [3.4, 7.39, 3.73], [3.58, 1.55, 5.32], [7.04, 8.66, 7.7], [2.9, 4.76, 1.68], [5.46, 5.64, 3.79], [2.07, 9.01, 9.84], [5.36, 2.34, 10.44], [9.67, 1.08, 4.38], [3.72, 4.21, 9.94], [0.66, 4.47, 3.2], [10.56, 7.56, 8.15], [1.49, 2.27, 6.29], [7.18, 1.06, 2.57], [8.94, 2.92, 1.61], [8.33, 6.6, 9.4], [6.62, 9.97, 4.67], [8.51, 4.06, 3.64], [1.54, 1.55, 3.19], [7.03, 7.46, 4.99], [9.64, 5.35, 0.79], [5.09, 5.67, 0.85], [10.33, 8.13, 0.29], [1.17, 10.01, 5.07], [2.57, 9.82, 1.78], [5.82, 8.14, 2.7], [0.95, 3.21, 1.01], [4.72, 4.42, 6.24], [7.59, 2.4, 5.11], [3.68, 2.35, 1.91], [4.5, 7.08, 6.28], [0.65, 10.3, 7.6], [3.48, 6.54, 8.95], [10.54, 4.88, 8.74], [9.43, 2.92, 6.91], [4.7, 9.62, 8.82], [9.41, 8.59, 5.82], [4.72, 0.26, 3.19], [2.36, 8.4, 7.2], [4.17, 2.71, 7.98], [2.96, 0.45, 7.84], [0.22, 0.19, 10.54], [0.89, 2.19, 8.97], [3.73, 9.65, 5.52], [8.33, 0.18, 6.79], [9.7, 0.77, 1.95], [1.09, 6.78, 2.45], [3.17, 0.88, 10.22], [5.76, 5.5, 8.49], [1.36, 6.27, 10.59], [5.4, 10.24, 0.91], [2.33, 4.44, 7.28], [8.1, 9.72, 10.4], [6.22, 3.66, 2.16], [5.68, 0.94, 6.64], [0.26, 9.21, 2.46], [8.92, 2.05, 9.81], [7.47, 6.29, 1.78], [7.06, 3.05, 8.02], [3.39, 7.48, 1.1], [6.03, 7.86, 10.22], [2.88, 3.93, 4.29], [8.15, 9.08, 2.43]], "Ti": [[10.2, 1.98, 0.48], [3.82, 0.44, 1.42], [3.1, 7.9, 5.44], [7.73, 9.19, 6.1], [3.21, 3.29, 5.9], [8.51, 1.99, 3.28], [7.17, 2.51, 9.67], [2.16, 3.21, 2.76], [5.0, 0.23, 5.07], [0.31, 6.06, 4.27], [0.38, 8.6, 6.74], [8.73, 4.06, 5.5], [10.13, 6.54, 9.58], [7.86, 4.45, 1.83], [4.53, 1.14, 8.87], [4.78, 3.61, 1.05], [1.49, 0.33, 9.17], [0.66, 5.09, 1.4], [6.57, 9.4, 9.29], [4.63, 6.86, 2.49], [6.31, 10.07, 2.51], [7.36, 1.67, 6.77], [0.39, 0.2, 3.53], [4.05, 4.61, 8.17], [3.21, 5.86, 0.1], [2.16, 0.54, 6.18], [7.76, 7.46, 3.18], [9.41, 9.65, 0.97], [3.32, 8.38, 8.72]]}}, "density": {"method": "The volume that VASP's r²SCAN+rVV10 gave after the learned potential's quench.", "known_error": "It was 4% from the measured density (root mean square) in 45 oxide glasses and dense films.", "g_per_cm3": 3.98}, "thermal_conductivity": {"method": "Calculated by the harmonic theory of Allen and Feldman, in r²SCAN+rVV10 without spin, by our plane-wave PAW DFT code. That relaxed the cell's atoms again at its volume, to 0.003 eV/Å, and found its force constants by perturbation theory, at 500 eV and Γ. They were interpolated to 4×4×4 wavevectors, with the long-ranged forces of the Born charges. A mode's diffusivity sums its couplings to the others by the heat flux, and we gave that sum's delta function a Gaussian's standard deviation of 1.2 meV, which is four spacings of the lower half of the modes. The modes have Bose–Einstein statistics, and the structure is frozen at every temperature. Anharmonicity, the long free paths of sound waves, any electrons' heat and a film's interfaces are left out.", "known_error": "It usually reads low, and it failed its check on films. For about 55 bulk oxide glasses at room temperature, it gave a median 0.8 of the measured value, and 0.65 to 1.1 for eight in ten. About a quarter of those were measured as diffusivities, which we multiplied by our own heat capacities. For 19 oxide and nitride films the median was 0.8 too, but that range was 0.5 to 1.6, and it predicted the changes between one laboratory's films no better than assuming none. In–Zn and In–Ga–Zn oxides read 0.45 to 0.75, and no oxide of Hf or Zr could be checked. Other temperatures are nearly unchecked, and the cold values can be much lower still, as Si₃N₄'s was at 100 K.", "at_300_k_w_per_m_k": 1.14, "along_x_y_and_z_at_300_k_w_per_m_k": [1.16, 1.21, 1.06], "by_temperature_w_per_m_k": {"100 K": 0.523, "150 K": 0.759, "200 K": 0.93, "250 K": 1.05, "300 K": 1.14, "400 K": 1.26, "500 K": 1.32, "600 K": 1.37}}, "dielectric_response": {"method": "Perturbation theory in r²SCAN+rVV10 by our DFT code, on a shifted 2×2×2 mesh, with the ions' part from the harmonic modes at Γ. One soft mode can dominate that part in a cell.", "known_error": "These weren't themselves checked against measurements. In 356 oxide cells both constants were a median 2% above those of a method in VASP, whose static constant erred by about 25% against measured oxides. That one was 1.6 to 1.8 times too high for five of nine films with much La or Zr, and only 0.4 to 0.6 of the four highest measured constants, those of Nb₂O₅, SrTa₂O₆, LaLuO₃ and a bismuth borate.", "electronic_dielectric_constant": 5.49, "static_dielectric_constant": 32.6, "mean_born_charges_e": {"Nb": 6.73, "O": -2.7, "Ti": 5.39}}, "run_times": ["r²SCAN+rVV10 relaxation, perturbation theory with a field and Allen–Feldman sums in our DFT code (101 atoms): 527 s on 16 vCPUs (AMD EPYC)."]}